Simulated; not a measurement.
{"formula": "Rb3LiPu2O9", "space_group": "P-3m1", "property": "relaxed structure and formation energy", "method": {"name": "r²SCAN", "program": "dft", "known_error": "On compounds of Pa to Cm in our tests, with or without rVV10, it missed over 50 measured formation enthalpies by 0.07 to 0.08 eV per atom and 147 volumes by 2.2% on average."}, "notes": ["A learned potential took the relaxation's first steps, and DFT finished it. No distortion of lower symmetry was looked for, except any that an order of spins or orbitals brings, so the crystal may be unstable against one.", "The values with spin–orbit coupling rest on a further run, with no atom moved and the spins started along c. All the others leave it out. With Pa to Cm we haven't tested the coupling's effect on the formation energy against measurement, and it can differ much between functionals and between programs.", "The hull is built from a list of measured and predicted phases of these elements, in the same method. Most of those were relaxed by a learned potential and then loosely by DFT, which in a few left the potential's cell as it was.", "In our tests the cohesive energies of Th to Cm missed by up to 1 eV per atom.", "The density takes Pu's mass number as 244.", "A label such as Rb1 counts that element's sites, in the structure's order.", "The formation energy is relative to bcc Rb, bcc Li, distorted δ-Pu (not its usual form, antiferromagnetic in r²SCAN, unlike the real metal) and O₂ molecules.", "Our list of phases has no other structure of this formula, so none was compared.", "A partly filled 5f shell has several states in r²SCAN, and a calculation can end in one that is up to 0.1 eV per atom above the lowest, with another gap and another ranking of the magnetic orders.", "The moments on plutonium are the spins alone, without the orbital moment, which opposes the spin and is usually as large or larger. The real moments on plutonium, and their order, may be quite different, or they may vanish.", "Plutonium has no stable isotope, so this crystal is radioactive.", "With spin–orbit coupling a gap in r²SCAN is usually too narrow, so it needn't be nearer the real one than the gap without.", "r²SCAN can choose the wrong magnetic order, or give one to a crystal that really has none."], "structure": {"cell": {"a": 6.006, "c": 7.405}, "sites": [["Rb", "1a", 0, 0, 0], ["Rb", "2d", "1/3", "2/3", 0.3471], ["Li", "1b", 0, 0, 0.5], ["Pu", "2d", "1/3", "2/3", 0.8356], ["O", "3e", 0.5, 0, 0], ["O", "6i", 0.1817, 0.8183, 0.6881]], "relaxed_in": "r²SCAN", "before_relaxation": {"source": "a calculated one from the Alexandria database", "space_group": "P-3m1", "cell": {"a": 6.088, "c": 7.507}, "sites": [["Rb", "1a", 0, 0, 0], ["Rb", "2d", "1/3", "2/3", 0.3487], ["Li", "1b", 0, 0, 0.5], ["Pu", "2d", "1/3", "2/3", 0.8376], ["O", "3e", 0.5, 0, 0], ["O", "6i", 0.1823, 0.8177, 0.6894]]}}, "values": {"formation_energy_eV_per_atom": -2.277, "energy_above_hull_meV_per_atom": 58, "cohesive_energy_eV_per_atom": 4.67, "band_gap_eV": 1.58, "gap_is_direct": true, "least_direct_gap_eV": 1.58, "density_g_per_cm3": 6.43, "volume_Å3_per_atom": 15.42, "magnetic_order": "antiferromagnetic", "kind_of_order_is_decided_in_this_method": true, "net_moment_μB_per_formula_unit": 0.0, "formation_energy_with_spin_orbit_eV_per_atom": -2.354, "band_gap_with_spin_orbit_eV": 1.15, "dimensions_of_bonding": 3, "is_polar": false, "nearest_neighbours_Å": {"Pu–O": 1.92, "Li–O": 2.35, "Rb–O": 2.98}, "neighbours": {"Rb1": "12 O (6 at 2.98 and 6 at 3.00 Å) [RbO₁₂ cuboctahedron]", "Rb2": "12 O (3 at 2.98, 6 at 3.02 and 3 at 3.10 Å) [RbO₁₂ cuboctahedron]", "Li": "6 O at 2.35 Å [LiO₆ octahedron]", "Pu": "6 O (3 at 1.92 and 3 at 2.12 Å) [PuO₆ octahedron, uneven bonds]", "O1": "2 Pu at 2.12 Å (180° apart) and 4 Rb (2 at 3.00 and 2 at 3.10 Å)", "O2": "1 Pu at 1.92 Å, 1 Li at 2.35 Å and 4 Rb (2 at 2.98 and 2 at 3.02 Å)"}, "shortest_distances_of_other_pairs_Å": {"Rb–Pu": 3.62, "Rb–Li": 3.65}, "lowest_mixture_of_other_formulas": [{"formula": "Rb4LiPu3O12", "space_group": "Im-3m", "share_of_atoms": 0.857, "formation_energy_eV_per_atom": -2.473, "structure_is_from": "Alexandria"}, {"formula": "RbO2", "space_group": "Immm", "share_of_atoms": 0.086, "formation_energy_eV_per_atom": -0.936, "structure_is_by_analogy": true}, {"formula": "Li5PuO6", "space_group": "C2/m", "share_of_atoms": 0.057, "formation_energy_eV_per_atom": -2.358, "structure_is_from": "Alexandria"}], "energy_above_that_mixture_meV_per_atom": 58}, "notes_on_the_results": {"notes": ["Through its 6 O, Li shares corners with 6 Pu. Through its 6 O, Pu shares corners with 3 Li and 3 Pu (Pu–O–Pu 180°). That count leaves out Rb.", "The band gap is direct, at A. r²SCAN puts the filled 5f levels of plutonium too high and the empty ones too low, so the real gap may be much wider than r²SCAN's, as it was by 1.5 to 2 eV in our tests of three dioxides."]}, "run_times": {"relaxation_and_ground_state": ["The learned potential PET-OMat, first guess at the structure, which DFT may not use (15 atoms): 6 s on 4 vCPUs (AMD EPYC).", "r²SCAN single point, 9 runs: from 10 s (15 atoms, 36 k-points, light settings) to 1.9 min (15 atoms, 144 k-points, spin-polarised) on 4 vCPUs (Intel Xeon), summing to 6.0 min.", "r²SCAN single point, 12 runs (spin-polarised): from 15 s (30 atoms, 32 k-points, light settings) to 1.7 min (30 atoms, 18 k-points, light settings) on 16 vCPUs, summing to 6.5 min.", "r²SCAN relaxation (15 atoms, 36 k-points, spin-polarised, 4 steps): 67 s on 4 vCPUs (Intel Xeon).", "r²SCAN single point with band energies (15 atoms, 144 k-points, bands at 38 k-points, spin-polarised): 17 s on 16 vCPUs (AMD EPYC).", "r²SCAN single point with band energies, 2 runs (15 atoms, spin-polarised): 52 s (36 k-points, bands at 8 k-points) and 94 s (144 k-points, bands at 7 k-points) on 4 vCPUs (Intel Xeon).", "r²SCAN+SOC single point with band energies, 2 runs (15 atoms, 36 k-points): 50 s (bands at 8 k-points) and 92 s (with a search for the band edges over many further k-points) on 16 vCPUs.", "Together these used 3.1 vCPU-hours."]}}